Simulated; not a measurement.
{"formula": "Zr3Mn", "space_group": "P4/mmm", "property": "electric field gradients and quadrupole couplings", "method": {"name": "r²SCAN", "program": "dft", "known_error": "In our tests on 74 crystals, none a known magnet or with a U, 83 quadrupole couplings lay typically 10% from the measured ones, but small ones can be far off, and in four salts with nearly degenerate d orbitals Fe's Mössbauer splittings were mostly 1.6 to 3 times too large."}, "notes": ["The gradients are for atoms at rest. Vzz is the tensor's principal value of largest size. A coupling is the size of eQVzz/h, for the isotope's tabulated quadrupole moment Q (Stone, IAEA, INDC(NDS)-0833, 2021). A site's number counts its element's sites in the structure's order.", "The gradients are those of the magnetic state, whose order, uneven filling of the orbitals or slight distortion can give a site a gradient or an asymmetry that the structure's symmetry forbids. Where it makes a site's atoms differ, the largest is given. An NQR line leaves out the hyperfine field of that order, which would split it.", "The remaining notes are on the crystal's structure and ground state.", "r²SCAN can give a metal moments that are too large, or that the real one lacks, and can choose the wrong order."], "caution": "Some of these results are doubtful; see the notes after them.", "structure": {"cell": {"a": 3.166, "c": 8.481}, "sites": [["Zr", "1a", 0, 0, 0], ["Zr", "2h", 0.5, 0.5, 0.2712], ["Mn", "1b", 0, 0, 0.5]], "relaxed_in": "r²SCAN", "starting_structure": "a calculated one from the Alexandria database"}, "values": {"sites": {"Zr1": {"Vzz_1e21_V_per_m2": -1.83, "asymmetry": 0.0, "isotope": "91Zr", "quadrupole_coupling_size_MHz": 7.77, "highest_NQR_line_MHz": 2.33}, "Zr2": {"Vzz_1e21_V_per_m2": -1.01, "asymmetry": 0.0, "isotope": "91Zr", "quadrupole_coupling_size_MHz": 4.31, "highest_NQR_line_MHz": 1.29}, "Mn": {"Vzz_1e21_V_per_m2": -1.13, "asymmetry": 0.0, "Vzz_axis": "along c", "isotope": "55Mn", "quadrupole_coupling_size_MHz": 9.05, "highest_NQR_line_MHz": 2.72}}}, "ground_state": {"method": "r²SCAN", "program": "dft", "energy_above_hull_meV_per_atom": 77, "magnetic_order": "antiferromagnetic"}, "notes_on_the_results": {"notes": ["By Löwdin's projections, Mn's d orbitals hold 5.56 electrons, and dxy + dx²−y² − (dxz + dyz)/2 − dz² is −0.04, with z along the axis of Vzz. These counts move charge from anions to cations, so they compare only between sites with like neighbours, and to about 0.03 electron. A positive imbalance makes Vzz more positive, but uneven p orbitals, which aren't counted, often outweigh it.", "At Zr1 and Zr2, a coarser mesh of k-points may change the gradient by up to a quarter, or by 0.04 × 10²¹ V/m² where it is small."]}, "run_times": {"this_property": ["r²SCAN single point with electric field gradients, 2 runs (8 atoms, spin-polarised): 19 s (1,176 k-points) and 28 s (2,352 k-points) on 16 vCPUs (AMD EPYC).", "r²SCAN single point (8 atoms, 484 k-points, spin-polarised): 36 s on 4 vCPUs (AMD EPYC).", "Together these used 15 vCPU-minutes."]}}